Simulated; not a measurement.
{"formula": "ZnAu2F8", "space_group": "C2/m", "property": "one free layer's structure and bands, and the energy to peel it off the crystal", "method": {"name": "r²SCAN+rVV10, with HSE06 for the gap that is marked so", "program": "dft", "known_error": "In our tests its exfoliation energies lay within the wide scatter of measurements for three crystals and 35% under the one measurement for a fourth, the gaps of 11 monolayers were on average a fifth narrower than tunnelling spectra give on a substrate (which itself narrows them), and the ionisation energies of three dichalcogenides were within 0.15 eV of the usual values on a substrate, so that with the narrow gaps their affinities came out 0.4 to 0.6 eV too large, while wide-gap BN's ionisation energy was 1.5 eV too small. Those tests were all without HSE06."}, "notes": ["Here k is in the reciprocal vectors of the layer's cell.", "The layer's other figures leave out spin–orbit coupling.", "The shortest contact between the crystal's layers is F–F.", "The layer was relaxed with about 14 Å of vacuum between its images, keeping its symmetry, and wasn't tested for distortions or unstable vibrations. Its cell is converged to about 0.3% by its stress, with any steps made between relaxations in fixed cells.", "The space group and the ground state are the bulk crystal's, as are the sizes of the errors in the later notes, though their warnings about the method hold for the layer too.", "The remaining notes are on the crystal's structure and ground state.", "In our tests on compounds of Rh, Ir, Pd, Pt or Au with oxygen or a halogen, the gap in r²SCAN+rVV10 was typically 30 to 50% narrower than HSE06's, which may itself be too wide."], "caution": "Some of these results are doubtful; see the notes after them.", "values": {"exfoliation_energy_meV_per_Å2": 24.8, "exfoliation_energy_meV_per_atom": 65, "layer_band_gap_eV": 2.34, "layer_gap_is_direct": true, "layer_valence_top_at": "k = (0.5, −0.5)", "layer_conduction_bottom_at": "k = (0.5, −0.5)", "layer_band_gap_hse06_eV": 3.99, "layer_band_gap_with_spin_orbit_eV": 2.26, "layer_ionisation_energy_eV": 8.47, "layer_electron_affinity_eV": 6.13, "layer_magnetic_order": "none", "layer_thickness_between_outermost_nuclei_Å": 2.76, "layer_strain_when_freed_percent": {"least": 0.1, "greatest": 0.8}, "layer_spacing_in_the_crystal_Å": 5.16, "shortest_contact_between_layers_Å": 2.63}, "structure": {"free_layer": {"layer_group_in_its_standard_setting": "c2/m11", "cell": {"a": 5.528, "b": 5.528, "gamma": 108.94}, "columns": ["element", "x", "y", "height_Å"], "atoms": [["Zn", 0.0, 0.0, 0.0], ["Au", 0.6223, 0.3777, -1.293], ["Au", 0.3777, 0.6223, 1.293], ["F", 0.4111, 0.5889, -1.38], ["F", 0.8398, 0.1602, -1.331], ["F", 0.3175, 0.0797, -1.217], ["F", 0.9203, 0.6825, -1.217], ["F", 0.0797, 0.3175, 1.217], ["F", 0.6825, 0.9203, 1.217], ["F", 0.1602, 0.8398, 1.331], ["F", 0.5889, 0.4111, 1.38]], "relaxed_in": "r²SCAN+rVV10"}, "bulk_crystal": {"cell": {"a": 8.926, "b": 6.418, "c": 5.261, "beta": 101.42}, "sites": [["Zn", "2a", 0, 0, 0], ["Au", "4i", 0.3456, 0, 0.7424], ["F", "4i", 0.1254, 0, 0.7337], ["F", "4i", 0.4394, 0, 0.2512], ["F", "8j", 0.1495, 0.1972, 0.2386]], "relaxed_in": "r²SCAN+rVV10", "starting_structure": "a calculated one from the Alexandria database"}}, "ground_state": {"method": "r²SCAN+rVV10", "program": "dft", "energy_above_hull_meV_per_atom": 19, "magnetic_order": "none"}, "notes_on_the_results": {"notes": ["Where the edges lie is less sure than the gap, since other valleys may come close.", "In HSE06, by the DFT code, at the same positions and without spin–orbit coupling, the layer's gap is 3.99 eV, direct or nearly so. The crystal's gap in HSE06 is 3.53 eV.", "In the DFT code's r²SCAN+rVV10, the layer's gap is 2.26 eV with spin–orbit coupling and 2.34 eV without.", "The remaining notes are on the crystal's structure and ground state.", "The crystal lies 19 meV per atom above another structure of this formula, a measured one (COD 1510406) in space group P2_1/c."]}, "run_times": {"this_property": ["r²SCAN+rVV10 single point, 7 runs (11 atoms): from 10 s (150 k-points) to 13 s (16 k-points, cell with vacuum) on 4 vCPUs (AMD EPYC), summing to 83 s.", "r²SCAN+rVV10 single point, 2 runs (11 atoms, 150 k-points): 6 to 7 s each on 16 vCPUs (AMD EPYC).", "r²SCAN+rVV10 relaxation in a fixed cell, 4 runs (11 atoms, 25 k-points, cell with vacuum): from 8 s (5 steps) to 11 s (6 steps) on 16 vCPUs (AMD EPYC), summing to 38 s.", "r²SCAN+rVV10 single point with band energies, 2 runs (11 atoms, 16 k-points, bands at 49 k-points, cell with vacuum): 9 to 10 s each on 16 vCPUs (AMD EPYC).", "r²SCAN+rVV10 single point with band energies, 2 runs (11 atoms, 16 k-points, bands at 5 k-points, cell with vacuum): 13 to 14 s each on 4 vCPUs (AMD EPYC).", "HSE06 single point with band energies (11 atoms, 30 k-points, bands at 3 k-points): 22 s on 32 vCPUs (AMD EPYC).", "HSE06 single point with band energies (11 atoms, 75 k-points, bands at 4 k-points): 15 s on 16 vCPUs (AMD EPYC).", "r²SCAN+rVV10+SOC single point with band energies (11 atoms, 16 k-points, bands at 10 k-points, cell with vacuum): 11 s on 16 vCPUs (AMD EPYC).", "Together these used 45 vCPU-minutes."]}}